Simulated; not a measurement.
{"formula": "Mg4TeSe3", "space_group": "R3m", "property": "shifts of the vibrations at Γ with pressure", "method": {"name": "harmonic modes at Γ, from force constants by displacements in r²SCAN+rVV10, in cells with 2% less and more volume, with the shape and atoms relaxed", "program": "The DFT code, with our own scripts for the modes and their slopes", "known_error": "In our tests on 14 insulators without moments, half of 62 measured slopes, all under 10 cm⁻¹ per GPa, were met within 0.4, and nine in ten within 1.1."}, "notes": ["A Grüneisen parameter is −d ln ν/d ln V, and a slope is that times the frequency over the bulk modulus, both at zero pressure and 0 K.", "Under 50 cm⁻¹ neither a Grüneisen parameter nor a slope counts as a value, since a small error in the forces can change them much.", "In our tests, two codes' Grüneisen parameters differed by up to 0.15 for lines above 170 cm⁻¹, and mostly by up to 0.4 for those from 90 to 150, and none under 90 was compared. For a line near 90 cm⁻¹ that pressure softens fast, they were −5.9 and −4.4.", "Polar modes are taken at their transverse frequencies.", "The values leave out spin–orbit coupling.", "The remaining notes are on the crystal's structure and ground state.", "The gap in r²SCAN+rVV10 is typically 20 to 30% too narrow, by our tests.", "With spin–orbit coupling a gap in r²SCAN+rVV10 is usually too narrow, so it needn't be nearer the real one than the gap without."], "values": {"highest_mode_slope_cm-1_per_GPa": 8.2, "highest_mode_gruneisen_parameter": 1.16, "least_gruneisen_parameter_of_modes_from_50_cm-1": -1.5, "modes": [{"frequency_cm-1": 35, "symmetry": "E", "allowed_in": "Raman and infrared", "gruneisen_parameter": null, "slope_cm-1_per_GPa": null, "kinetic_energy_and_motion": "Te 49%, Se 32%, Mg 19%"}, {"frequency_cm-1": 43, "symmetry": "E", "allowed_in": "Raman and infrared", "gruneisen_parameter": null, "slope_cm-1_per_GPa": null, "kinetic_energy_and_motion": "Se 72%, Mg 23%"}, {"frequency_cm-1": 56, "symmetry": "E", "allowed_in": "Raman and infrared", "gruneisen_parameter": -1.5, "slope_cm-1_per_GPa": -1.8, "kinetic_energy_and_motion": "Se 74%, Mg 23%"}, {"frequency_cm-1": 100, "symmetry": "A1", "allowed_in": "Raman and infrared", "gruneisen_parameter": 0.9, "slope_cm-1_per_GPa": 2.0, "kinetic_energy_and_motion": "Te 47%, Se 40%"}, {"frequency_cm-1": 113, "symmetry": "A1", "allowed_in": "Raman and infrared", "gruneisen_parameter": 1.0, "slope_cm-1_per_GPa": 2.3, "kinetic_energy_and_motion": "Se 82%, Mg 17%"}, {"frequency_cm-1": 158, "symmetry": "A1", "allowed_in": "Raman and infrared", "gruneisen_parameter": 0.8, "slope_cm-1_per_GPa": 2.5, "kinetic_energy_and_motion": "Se 82%"}, {"frequency_cm-1": 260, "symmetry": "E", "allowed_in": "Raman and infrared", "gruneisen_parameter": 1.83, "slope_cm-1_per_GPa": 10.1, "kinetic_energy_and_motion": "Mg 76%, Se 24%; stretches Mg–Se"}, {"frequency_cm-1": 261, "symmetry": "E", "allowed_in": "Raman and infrared", "gruneisen_parameter": 1.8, "slope_cm-1_per_GPa": 10.0, "kinetic_energy_and_motion": "Mg 77%, Se 22%; stretches Mg–Se"}, {"frequency_cm-1": 262, "symmetry": "E", "allowed_in": "Raman and infrared", "gruneisen_parameter": 1.66, "slope_cm-1_per_GPa": 9.3, "kinetic_energy_and_motion": "Mg 78%, Se 20%; stretches Mg–Se"}, {"frequency_cm-1": 264, "symmetry": "A1", "allowed_in": "Raman and infrared", "gruneisen_parameter": 1.42, "slope_cm-1_per_GPa": 8.0, "kinetic_energy_and_motion": "Mg 81%"}, {"frequency_cm-1": 265, "symmetry": "E", "allowed_in": "Raman and infrared", "gruneisen_parameter": 1.22, "slope_cm-1_per_GPa": 6.9, "kinetic_energy_and_motion": "Mg 83%; stretches Mg–Te"}, {"frequency_cm-1": 301, "symmetry": "A1", "allowed_in": "Raman and infrared", "gruneisen_parameter": 1.15, "slope_cm-1_per_GPa": 7.4, "kinetic_energy_and_motion": "Mg 93%; stretches Mg–Se"}, {"frequency_cm-1": 315, "symmetry": "A1", "allowed_in": "Raman and infrared", "gruneisen_parameter": 1.04, "slope_cm-1_per_GPa": 7.0, "kinetic_energy_and_motion": "Mg 86%; stretches Mg–Se"}, {"frequency_cm-1": 331, "symmetry": "A1", "allowed_in": "Raman and infrared", "gruneisen_parameter": 1.16, "slope_cm-1_per_GPa": 8.2, "kinetic_energy_and_motion": "Mg 85%; stretches Mg–Se"}], "bulk_modulus_GPa": 47, "percent_change_of_axes_for_1_percent_of_volume": {"a": 0.34, "c": 0.32}}, "structure": {"cell": {"a": 4.278, "c": 42.023}, "sites": [["Mg", "3a", 0, 0, 0], ["Mg", "3a", 0, 0, 0.2403], ["Mg", "3a", 0, 0, 0.4936], ["Mg", "3a", 0, 0, 0.7467], ["Te", "3a", 0, 0, 0.3065], ["Se", "3a", 0, 0, 0.0611], ["Se", "3a", 0, 0, 0.5547], ["Se", "3a", 0, 0, 0.8078]], "relaxed_in": "r²SCAN+rVV10", "starting_structure": "a calculated one, made by putting other elements into a structure from the Materials Project or the Crystallography Open Database and relaxing it with the learned potential PET-OMat"}, "ground_state": {"method": "r²SCAN+rVV10", "program": "dft", "energy_above_hull_meV_per_atom": 37, "magnetic_order": "none"}, "notes_on_the_results": {"notes": ["A separate calculation of its harmonic spectrum, by frozen waves, found no imaginary mode at its own wavevectors."]}, "run_times": {"this_property": ["r²SCAN+rVV10 relaxation in a fixed cell, 5 runs (8 atoms, 196 k-points): from 7 s (2 steps) to 16 s (4 steps) on 16 vCPUs, summing to 51 s.", "r²SCAN+rVV10 finite-difference Γ-point phonons with their ground state, 3 runs (8 atoms, 100 k-points): 31 to 58 s each on 16 vCPUs (AMD EPYC), summing to 2.2 min.", "Together these used 50 vCPU-minutes."]}}